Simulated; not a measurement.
{"formula": "Sn2Si2O7", "space_group": "P-1", "property": "Mössbauer parameters", "of": {"nucleus": "119Sn"}, "method": {"name": "r²SCAN", "program": "dft", "known_error": "In our tests its isomer shifts missed 27 measured ones by 0.12 mm/s on average, and its splittings were typically a quarter off, and too large for tin(II)."}, "notes": ["The parameters are for atoms at rest. Velocities are for the γ ray of 23.87 keV. The splitting has the sign of eQVzz, for the excited level's tabulated quadrupole moment Q of −132 mb (Stone, IAEA, INDC(NDS)-0833, 2021). A site's number counts its element's sites in the structure's order.", "The isomer shift is against CaSnO₃ or SnO₂, from the density at the nucleus by a straight line that is fitted to the measured shifts of 27 sites. How well it ranks similar crystals hasn't been tested.", "Spin–orbit coupling is left out, which can move the gradients at and beside Sn. In our tests it moved some heavy elements' by next to nothing, and Bi's in Bi₂Se₃ by over half.", "Where the asymmetry is near 1, the signs and Vzz's axis say little.", "The remaining notes are on the crystal's structure and ground state.", "The gap in r²SCAN is typically 20 to 30% too narrow, by our tests."], "structure": {"cell": {"a": 6.619, "b": 6.682, "c": 12.804, "alpha": 80.32, "beta": 84.9, "gamma": 82.83}, "sites": [["Sn", "2i", 0.0655, 0.2563, 0.3812], ["Sn", "2i", 0.1563, 0.7422, 0.8592], ["Sn", "2i", 0.3476, 0.5802, 0.15], ["Sn", "2i", 0.4232, 0.8098, 0.36], ["Si", "2i", 0.0593, 0.2151, 0.7022], ["Si", "2i", 0.149, 0.2241, 0.9258], ["Si", "2i", 0.3551, 0.1056, 0.1278], ["Si", "2i", 0.4324, 0.7115, 0.6291], ["O", "2i", 0.0587, 0.5717, 0.2701], ["O", "2i", 0.0718, 0.7474, 0.0114], ["O", "2i", 0.1022, 0.8982, 0.3507], ["O", "2i", 0.1179, 0.0888, 0.8287], ["O", "2i", 0.1473, 0.2275, 0.1794], ["O", "2i", 0.2176, 0.7624, 0.7006], ["O", "2i", 0.2368, 0.4365, 0.8789], ["O", "2i", 0.2718, 0.2228, 0.6328], ["O", "2i", 0.3062, 0.0871, 0.0069], ["O", "2i", 0.3618, 0.714, 0.5128], ["O", "2i", 0.4092, 0.8783, 0.1954], ["O", "2i", 0.4129, 0.1204, 0.3633], ["O", "2i", 0.4554, 0.7641, 0.8727], ["O", "2i", 0.4519, 0.5116, 0.3207]], "relaxed_in": "r²SCAN", "starting_structure": "a calculated one from the Materials Project"}, "values": {"sites": {"Sn1": {"isomer_shift_mm_per_s": 3.83, "quadrupole_splitting_mm_per_s": 0.7, "Vzz_1e21_V_per_m2": -8.2, "asymmetry": 0.38, "Vzz_axis": "at 30° to its shortest bond (to O)"}, "Sn2": {"isomer_shift_mm_per_s": -0.08, "quadrupole_splitting_mm_per_s": 0.95, "Vzz_1e21_V_per_m2": -10.2, "asymmetry": 0.86, "Vzz_axis": "towards a neighbouring O"}, "Sn3": {"isomer_shift_mm_per_s": 4.12, "quadrupole_splitting_mm_per_s": 1.03, "Vzz_1e21_V_per_m2": -12.4, "asymmetry": 0.02, "Vzz_axis": "at 51° to its shortest bond (to O)"}, "Sn4": {"isomer_shift_mm_per_s": -0.1, "quadrupole_splitting_mm_per_s": -0.59, "Vzz_1e21_V_per_m2": 6.93, "asymmetry": 0.46, "Vzz_axis": "at 89° to its shortest bond (to O)"}}, "mean_isomer_shift_mm_per_s": 1.94}, "ground_state": {"method": "r²SCAN", "program": "dft", "energy_above_hull_meV_per_atom": 88, "magnetic_order": "none"}, "notes_on_the_results": {"notes": ["By Löwdin's projections, Sn1's valence shell holds 1.80 s and 1.16 p electrons, of which the p orbital along the axis of Vzz holds 0.44 electrons, and the two across it 0.36 each on average; Sn2's valence shell holds 0.78 s and 1.40 p electrons, of which the p orbital along the axis of Vzz holds 0.48 electrons, and the two across it 0.46 each on average; Sn3's valence shell holds 1.82 s and 1.16 p electrons, of which the p orbital along the axis of Vzz holds 0.46 electrons, and the two across it 0.35 each on average. These counts move charge from anions to cations, so they compare only between sites with like neighbours, and to about 0.03 electron. In our tests an imbalance of under 0.2 electron followed the gradient poorly. In a few test crystals an s electron was worth about +3.6 mm/s of shift, and a p electron −0.4."]}, "run_times": {"this_property": ["r²SCAN single point with electric field gradients (44 atoms, 90 k-points): 27 s on 16 vCPUs (AMD EPYC).", "r²SCAN single point (44 atoms, 90 k-points): 48 s on 16 vCPUs (AMD EPYC).", "Together these used 20 vCPU-minutes."]}}